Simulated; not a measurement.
{"formula": "MoNi3", "space_group": "Pmmn", "property": "electric field gradients and quadrupole couplings", "method": {"name": "r²SCAN", "program": "our DFT code", "known_error": "In our tests on 74 crystals, 83 quadrupole couplings of various elements lay typically 10% from the measured ones, and within 25% four times in five, though small ones can be far off."}, "notes": ["The gradients are for atoms at rest. Vzz is the tensor's principal value of largest size. A coupling is the size of eQVzz/h, for the isotope's tabulated quadrupole moment Q (Stone, IAEA, INDC(NDS)-0833, 2021). A site's number counts its element's sites in the structure's order."], "caution": "Some of these results are doubtful; see the notes after them.", "values": {"sites": {"Mo": {"Vzz_1e21_V_per_m2": -2.08, "asymmetry": 0.58, "Vzz_axis": "along a", "isotope": "95Mo", "quadrupole_coupling_size_MHz": 1.11, "highest_NQR_line_MHz": 0.314}, "Ni1": {"Vzz_1e21_V_per_m2": 2.93, "asymmetry": 0.43, "isotope": "61Ni", "quadrupole_coupling_size_MHz": 11.5, "highest_NQR_line_MHz": 5.9}, "Ni2": {"Vzz_1e21_V_per_m2": 1.67, "asymmetry": 0.29, "isotope": "61Ni", "quadrupole_coupling_size_MHz": 6.54, "highest_NQR_line_MHz": 3.31}}}, "structure": {"origin_choice": 2, "cell": {"a": 4.199, "b": 4.973, "c": 4.422}, "sites": [["Mo", "2a", 0.25, 0.25, 0.1543], ["Ni", "2b", 0.25, 0.75, 0.1667], ["Ni", "4e", 0.25, -0.0014, 0.6596]], "relaxed_in": "r²SCAN", "starting_structure": "a measured one from the Crystallography Open Database"}, "ground_state": {"method": "r²SCAN", "program": "our DFT code", "energy_above_hull_meV_per_atom": 0, "magnetic_order": "none"}, "notes_on_the_results": {"notes": ["By Löwdin's projections, Mo's d orbitals hold 5.45 electrons, and dxy + dx²−y² − (dxz + dyz)/2 − dz² is +0.01, with z along the axis of Vzz. These counts move charge from anions to cations, so they compare only between sites with like neighbours, and to about 0.03 electron. A positive imbalance makes Vzz more positive, but uneven p orbitals, which aren't counted, often outweigh it.", "The gradient at Ni1 and Ni2 is less sure than the known error says. In our repeats of gradients over 0.3 × 10²¹ V/m² that passed our other checks, our DFT code's and VASP's sizes differed by over a quarter at 17 of 48 sites of Ni and 12 of 44 of Ir, against 4% of all others.", "At Ni1 and Ni2, a coarser mesh of k-points may change the gradient by up to a quarter, or by 0.04 × 10²¹ V/m² where it is small.", "The remaining notes are on the crystal's structure and ground state.", "Learned potentials relaxed some other structures of this formula and put them higher, and DFT didn't calculate them, so one may still be lower."]}, "run_times": {"this_property": ["Our DFT code, r²SCAN single point with electric field gradients, 2 runs (8 atoms): 31 s (1,980 k-points) and 34 s (4,312 k-points) on 16 vCPUs (Intel Xeon).", "Our DFT code, r²SCAN single point (8 atoms, 896 k-points): 35 s on 4 vCPUs (Intel Xeon).", "Together these used 20 vCPU-minutes."]}}